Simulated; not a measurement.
{"formula": "Au2TaAl", "space_group": "P4mm", "property": "relaxed structure and formation energy", "method": {"name": "r²SCAN", "program": "our DFT code", "known_error": "On alloys and other crystals with few anions or none in our tests, it missed measured formation enthalpies by 0.05 eV per atom and volumes by 1.5% on average. Its competing phases and elements may have used any of our builds. Put on one zero, their energies agreed within 0.13 meV per atom in nine of ten, but about one magnetic run in fifty ended in another state."}, "notes": ["A learned potential took the relaxation's first steps, and DFT finished it. No distortion of lower symmetry was looked for, except any that an order of spins or orbitals brings, so the crystal may be unstable against one.", "The values with spin–orbit coupling rest on a further run, with no atom moved. All the others leave it out. In our tests on six compounds, our DFT code and VASP differed by 0.01 eV per atom on average in the coupling's effect on the formation energy.", "The hull is built from a list of measured and predicted phases of these elements, in the same method. Most of those were relaxed by a learned potential and then loosely by DFT, which in a few left the potential's cell as it was.", "In our tests the cohesive energies of 22 transition metals missed by 0.4 eV per atom on average, and a compound carries its elements' errors in proportion.", "The states at the Fermi level are averaged over about 0.1 eV.", "A label such as Au1 counts that element's sites, in the structure's order.", "The formation energy is relative to fcc Au, bcc Ta and fcc Al.", "Our list of phases has no other structure of this formula, so none was compared."], "structure": {"cell": {"a": 2.944, "c": 7.72}, "sites": [["Au", "1a", 0, 0, 0], ["Au", "1b", 0.5, 0.5, 0.2835], ["Ta", "1a", 0, 0, 0.537], ["Al", "1b", 0.5, 0.5, 0.7822]], "relaxed_in": "r²SCAN", "before_relaxation": {"source": "a calculated one from the Alexandria database", "space_group": "P4mm", "cell": {"a": 2.979, "c": 7.715}, "sites": [["Au", "1a", 0, 0, 0], ["Au", "1b", 0.5, 0.5, 0.2843], ["Ta", "1a", 0, 0, 0.5381], ["Al", "1b", 0.5, 0.5, 0.7818]]}}, "values": {"formation_energy_eV_per_atom": -0.26, "energy_above_hull_meV_per_atom": 35, "cohesive_energy_eV_per_atom": 4.86, "band_gap_eV": 0.0, "states_at_fermi_level_per_eV_per_atom": 0.25, "unenhanced_sommerfeld_coefficient_mJ_per_K2_per_mol_of_atoms": 0.59, "density_g_per_cm3": 14.94, "volume_Å3_per_atom": 16.73, "magnetic_order": "none", "formation_energy_with_spin_orbit_eV_per_atom": -0.274, "band_gap_with_spin_orbit_eV": 0.0, "states_at_fermi_level_with_spin_orbit_per_eV_per_atom": 0.25, "dimensions_of_bonding": 3, "is_polar": true, "nearest_neighbours_Å": {"Au–Al": 2.68, "Ta–Al": 2.81, "Au–Ta": 2.86}, "neighbours": {"Au1": "4 Al at 2.68 Å and 8 Au (4 at 2.94 and 4 at 3.02 Å) [cuboctahedron]", "Au2": "4 Ta at 2.86 Å and 8 Au (4 at 2.94 and 4 at 3.02 Å) [cuboctahedron]", "Ta": "4 Al at 2.81 Å, 4 Au at 2.86 Å and 4 Ta at 2.94 Å [cuboctahedron]", "Al": "4 Au at 2.68 Å, 4 Ta at 2.81 Å and 4 Al at 2.94 Å [cuboctahedron]"}, "lowest_mixture_of_other_formulas": [{"formula": "Au7Al4", "space_group": "P2_1/m", "share_of_atoms": 0.534, "formation_energy_eV_per_atom": -0.349, "structure_is_from": "our own calculations"}, {"formula": "Ta3Au2", "space_group": "I4/mmm", "share_of_atoms": 0.354, "formation_energy_eV_per_atom": -0.172, "structure_is_by_analogy": true}, {"formula": "Ta2AuAl3", "space_group": "P6_3/mmc", "share_of_atoms": 0.112, "formation_energy_eV_per_atom": -0.431, "structure_is_from": "Alexandria"}], "energy_above_that_mixture_meV_per_atom": 35}, "notes_on_the_results": {"notes": ["No lower state came from starting with parallel spins."]}, "run_times": {"relaxation_and_ground_state": ["The learned potential PET-MAD, first guess at the structure, which DFT may not use (4 atoms): 13 s on 4 vCPUs (AMD EPYC).", "Our DFT code, r²SCAN single point, 4 runs (4 atoms): from 6 s (432 k-points, light settings) to 8 s (432 k-points, spin-polarised, light settings) on 4 vCPUs (AMD EPYC), summing to 28 s.", "Our DFT code, r²SCAN relaxation (4 atoms, 588 k-points, 5 steps): 12 s on 4 vCPUs (AMD EPYC).", "Our DFT code, r²SCAN relaxation (4 atoms, 2,904 k-points, 6 steps): 17 s on 16 vCPUs (AMD EPYC).", "Our DFT code, r²SCAN single point with band energies (4 atoms, 845 k-points, bands at 286 k-points): 14 s on 4 vCPUs (AMD EPYC).", "Our DFT code, r²SCAN single point with density of states (4 atoms, 2,000 k-points): 17 s on 4 vCPUs (AMD EPYC).", "Our DFT code, r²SCAN+SOC single point with density of states (4 atoms, 2,000 k-points): 19 s on 16 vCPUs (AMD EPYC).", "Together these used 15 vCPU-minutes."]}}